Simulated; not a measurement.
{"formula": "Pd5BiAs", "space_group": "P4/mmm", "property": "Bader charges", "method": {"name": "r²SCAN, with Bader's analysis of the density", "program": "our DFT code", "known_error": "In our tests on over 100 crystals, our DFT code's and VASP's mean charges of an element differed by 0.01 e in the median, and by about 0.3 e at most, in perchlorates, where our DFT code's match a calculation with all the electrons."}, "notes": ["Sites are numbered by element in the order of the structure's list, and are given only where an element's atoms differ by 0.05 e or more.", "A Bader charge is not an oxidation state: in a salt it's usually smaller, and in an alloy it also counts how the atoms share the space.", "Our own script averages the atoms' charges, and gives any maximum of the density on a bond between two like atoms of a non-metal or metalloid to those atoms.", "Electrons between the atoms, as in an electride, count as an atom's unless the density has a maximum there.", "The values leave out spin–orbit coupling."], "values": {"mean_charges_e": {"Pd": -0.15, "Bi": 0.58, "As": 0.19}, "charges_of_unlike_sites_e": {"Pd1": -0.27, "Pd2": -0.12}, "mean_basin_volumes_Å3": {"Pd": 17.1, "Bi": 19.6, "As": 14.3}}, "structure": {"cell": {"a": 4.069, "c": 7.208}, "sites": [["Pd", "1a", 0, 0, 0], ["Pd", "4i", 0, 0.5, 0.2974], ["Bi", "1c", 0.5, 0.5, 0], ["As", "1b", 0, 0, 0.5]], "relaxed_in": "r²SCAN", "starting_structure": "a calculated one, made by putting other elements into a structure from the Materials Project or the Crystallography Open Database and relaxing it with the learned potential PET-OMat"}, "ground_state": {"method": "r²SCAN", "program": "our DFT code", "energy_above_hull_meV_per_atom": 2, "magnetic_order": "none"}, "run_times": {"this_property": ["Our DFT code, r²SCAN single point with Bader charges (7 atoms, 720 k-points): 23 s on 4 vCPUs (AMD EPYC)."]}}